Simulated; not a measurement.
{"material": "amorphous SiO₂/largely crystalline HfO₂ with an oxide layer of 50% Ag and 50% Lu, at 10.9×10¹⁴ cations/cm²", "family": "thinner and thicker dipole layers between amorphous silica and largely crystalline hafnia", "design": {"dopant": "Lu", "codopant": "Ag", "share": 50, "cations": 12}, "added_cations_1e14_per_cm2": {"Ag": 5.44, "Lu": 5.44}, "method": "Learned potentials made this structure. NEP89 quenched the two films, and PET-MAD relaxed them, and then, with every mass set to 25 u, melted the middle of the stack at 5000 K, held it at 3200 K for 4.5 ps, cooled it to 1400 K in 9 ps and then to 100 K, and relaxed it. r²SCAN at 500 eV (PAW, Γ point, dipole correction) then relaxed it for up to 12 steps, towards 0.12 eV/Å. Atoms tagged 0 stayed where the potentials put them, and those tagged 2 moved as one body. The undoped stacks' and crystalline oxides' values were calculated beforehand in the DFT code, with the same PAW files. A threshold shift is the vacuum step of a blank, which is the same stack with a layer of HfO₂, less this stack's. The blank's layer has as many cations as this one. What HSE06 adds to the blank is taken from a blank with eight. No cell was tested for whether bonds still join the silica to the hafnia.", "check_against_measurements": "At this dose the method failed its check. With La, Al and Y, mean shifts from the blank were 0.37 V off, where predicting no shift gives 0.29, though the three came out in the measured order. From the stack with no layer, which wasn't the check's zero, they were 0.20 V off. The measured values were interpolated or scaled from other doses, and the other elements and quantities are unchecked at this one. No measured shift was compared for Ag. No measured shift was compared for Lu.", "limits": "There is no silicon channel, gate metal or fixed charge, and the layer was put at the interface by hand. The potentials have no explicit long-range electrostatics. PET-MAD's energies favour large dipoles more than r²SCAN's do, so it probably exaggerates differences between layers. The slab's free faces can set its gap. The melt's height is fixed by an assumed volume for each oxide, which the added thickness mostly repeats.", "note": "This is one small glass. Its step scatters from glass to glass by 0.6 to 1.2 V, depending on the layer, so only the mean of many is a prediction. A state's shares are as the DFT code divides it among the atoms, and another division would give other shares.", "zero_of_the_shifts": "The blank only adds HfO₂ to HfO₂, which should shift nothing, yet its vacuum step lies 0.41 ± 0.05 V from that of the stack with no layer, for an unknown cause. So the zero of these shifts is unsure by about that much, and those from the blank were mostly more negative than the measured ones.", "threshold_shift_of_all_cells_V": {"mean": -1.001, "standard_error": 0.092, "cells": 122, "mean_from_the_stack_with_no_layer": -0.573}, "r2SCAN": {"vacuum_step_hafnia_less_silica_eV": -0.431, "slab_gap_eV": 2.835, "highest_filled_state_shares": {"Si": 0.0, "O": 0.59, "Hf": 0.04, "Lu": 0.01, "Ag": 0.36}, "lowest_empty_state_shares": {"Si": 0.04, "O": 0.5, "Hf": 0.05, "Lu": 0.05, "Ag": 0.36}, "threshold_shift_V": -1.073, "largest_force_left_eV_per_angstrom": 0.098, "dopants": {"Ag": {"effective_coordination_number": 3.93, "oxygen_bond_angstrom": 2.385, "share_of_its_oxygens_on_Si": 0.61, "share_of_its_oxygens_on_Hf": 0.43}, "Lu": {"effective_coordination_number": 5.19, "oxygen_bond_angstrom": 2.194, "share_of_its_oxygens_on_Si": 0.38, "share_of_its_oxygens_on_Hf": 0.69}}, "Si_O_Si_bridges": 42, "oxygens_on_one_Si": 12, "O_O_bonds": 0}, "structure_from_the_learned_potentials": {"cell_angstrom": [10.5, 10.5, 30.0], "elements": "Si O Si O O O O O O Si O O Si O O O Si O O O Si O O O Si O O O O O Si O Si Si Si Si Si Si O O O O O Si Si O O O Si O O Si O Si Si O O Si O Si O O O O Si O O O O O Si O O Hf O O O O O O O O Hf Hf O Hf O O Hf O O O O O O O O O Hf Hf Hf Hf Hf Hf Hf O Hf O O O O O Hf Hf Hf Hf O O O Hf O O O Hf O O O Hf O O O O O Hf Hf O O O O Hf O Hf O O O O Lu Ag O Lu Ag O Ag Lu Lu O O Ag Lu Ag O O O Lu O O Ag O", "tags": "001010011000010001111111000001010000111000110110110101100110010001101110211221221112112121212112221212111221111211212211222211222212122112121221111111111111111111111111", "positions_angstrom": [[4.132, 8.754, 6.006], [2.688, 8.373, 5.305], [1.453, 0.346, 11.921], [7.721, 10.191, 6.368], [2.107, 0.748, 13.369], [3.812, 10.216, 6.614], [1.936, 1.716, 6.125], [4.124, 2.878, 10.296], [6.193, 4.545, 10.668], [5.612, 3.394, 6.718], [0.353, 2.418, 8.215], [10.269, 0.332, 6.721], [8.254, 7.881, 8.542], [9.406, 2.776, 10.429], [8.756, 3.938, 7.977], [3.432, 5.638, 8.425], [9.342, 2.672, 8.808], [2.17, 1.299, 10.845], [4.095, 4.964, 13.054], [6.518, 1.898, 10.357], [3.175, 6.134, 13.69], [1.725, 5.525, 14.121], [8.073, 1.642, 12.55], [1.48, 6.76, 10.296], [0.407, 1.832, 6.676], [3.043, 1.366, 8.394], [9.001, 9.326, 8.525], [4.945, 4.82, 6.295], [0.233, 7.231, 5.626], [1.683, 9.288, 11.504], [9.237, 6.753, 6.064], [3.509, 7.884, 9.951], [8.638, 3.799, 6.35], [2.546, 6.866, 9.05], [3.883, 5.871, 6.87], [1.753, 7.31, 6.152], [2.373, 7.874, 11.196], [5.924, 0.582, 11.146], [4.55, 0.254, 10.279], [9.83, 2.774, 5.849], [2.514, 5.866, 5.974], [5.71, 3.415, 8.322], [10.201, 2.996, 13.056], [10.018, 2.781, 14.666], [7.04, 8.724, 6.148], [0.317, 1.418, 15.156], [1.918, 9.79, 15.631], [8.46, 1.379, 8.33], [5.693, 3.223, 9.927], [10.39, 0.689, 11.827], [4.424, 7.41, 6.894], [7.423, 8.327, 11.423], [5.634, 8.903, 5.344], [1.095, 5.301, 15.597], [9.461, 2.039, 11.91], [9.16, 6.843, 7.687], [8.917, 5.226, 5.637], [3.477, 1.42, 9.934], [7.909, 7.489, 10.046], [3.354, 1.25, 6.826], [6.888, 8.104, 7.67], [6.143, 7.486, 11.916], [7.098, 3.296, 6.053], [4.581, 2.198, 6.314], [8.854, 0.055, 7.48], [8.459, 2.783, 15.139], [2.176, 5.177, 16.794], [1.863, 7.658, 7.771], [6.948, 9.828, 10.997], [2.896, 7.26, 12.549], [1.846, 0.763, 15.001], [8.114, 7.74, 5.402], [9.09, 1.472, 24.641], [7.118, 4.37, 15.698], [8.02, 3.113, 19.096], [6.281, 1.47, 24.691], [9.091, 4.975, 24.639], [8.026, 8.45, 21.142], [1.351, 3.221, 22.88], [3.846, 8.471, 24.642], [8.399, 4.997, 20.953], [10.371, 8.898, 20.227], [9.301, 6.997, 20.582], [10.385, 10.219, 24.268], [10.343, 1.092, 20.46], [4.003, 3.159, 20.476], [3.841, 1.477, 24.637], [7.988, 6.861, 19.097], [7.718, 1.472, 23.168], [3.546, 10.185, 19.323], [3.882, 6.72, 22.682], [0.061, 6.531, 15.862], [9.097, 8.473, 24.642], [5.12, 5.046, 20.555], [5.208, 1.513, 20.747], [3.838, 4.975, 24.643], [6.28, 4.97, 24.693], [3.876, 3.228, 22.682], [6.616, 1.609, 19.254], [5.135, 6.721, 24.268], [1.732, 4.955, 18.941], [2.47, 4.973, 23.166], [9.38, 3.002, 20.555], [8.779, 10.194, 20.363], [3.921, 6.713, 20.609], [6.601, 3.222, 22.879], [10.388, 6.722, 24.264], [2.971, 3.357, 18.71], [5.556, 5.055, 16.964], [7.884, 1.472, 21.049], [6.504, 10.04, 19.604], [9.127, 3.22, 22.685], [9.251, 6.735, 17.475], [1.572, 10.33, 20.173], [7.718, 4.972, 23.168], [4.781, 9.889, 20.761], [9.13, 10.22, 22.684], [1.031, 4.972, 24.69], [5.037, 8.676, 17.183], [6.804, 9.686, 17.401], [1.031, 1.47, 24.695], [6.287, 8.473, 24.694], [6.604, 10.221, 22.876], [5.13, 3.222, 24.266], [8.336, 0.413, 18.408], [1.376, 0.046, 18.222], [6.606, 6.723, 22.882], [5.138, 10.22, 24.266], [1.354, 10.222, 22.88], [3.881, 10.218, 22.685], [5.463, 3.224, 18.882], [9.131, 6.723, 22.682], [5.738, 2.956, 15.259], [2.473, 8.473, 23.168], [2.467, 1.472, 23.169], [2.541, 1.496, 21.059], [2.497, 4.943, 20.91], [1.357, 6.723, 22.874], [2.68, 8.577, 21.085], [10.381, 3.22, 24.268], [0.246, 3.695, 19.334], [7.723, 8.472, 23.169], [1.038, 8.47, 24.691], [5.33, 8.0, 20.562], [2.996, 1.591, 15.852], [8.676, 8.293, 12.431], [6.817, 1.437, 14.206], [10.361, 9.552, 16.738], [3.139, 6.556, 18.778], [3.407, 10.264, 17.245], [9.734, 7.038, 13.847], [7.312, 5.441, 14.14], [3.967, 2.685, 13.046], [6.884, 4.956, 19.222], [4.4, 2.97, 17.003], [3.886, 6.842, 14.914], [5.449, 0.978, 17.543], [8.005, 9.16, 14.224], [4.221, 6.702, 16.919], [5.582, 6.61, 9.59], [8.26, 5.091, 17.164], [0.102, 6.402, 18.97], [7.025, 10.389, 15.57], [6.035, 5.537, 12.515], [5.438, 0.911, 12.653], [0.23, 3.946, 15.521], [10.325, 1.777, 17.821], [8.405, 8.444, 16.928]]}, "structure_after_r2SCAN": {"cell_angstrom": [10.5, 10.5, 30.0], "elements": "Si O Si O O O O O O Si O O Si O O O Si O O O Si O O O Si O O O O O Si O Si Si Si Si Si Si O O O O O Si Si O O O Si O O Si O Si Si O O Si O Si O O O O Si O O O O O Si O O Hf O O O O O O O O Hf Hf O Hf O O Hf O O O O O O O O O Hf Hf Hf Hf Hf Hf Hf O Hf O O O O O Hf Hf Hf Hf O O O Hf O O O Hf O O O Hf O O O O O Hf Hf O O O O Hf O Hf O O O O Lu Ag O Lu Ag O Ag Lu Lu O O Ag Lu Ag O O O Lu O O Ag O", "tags": "001010011000010001111111000001010000111000110110110101100110010001101110211221221112112121212112221212111221111211212211222211222212122112121221111111111111111111111111", "positions_angstrom": [[4.132, 8.754, 6.006], [2.688, 8.373, 5.305], [1.38, 0.257, 11.847], [7.721, 10.191, 6.368], [2.011, 0.619, 13.309], [3.812, 10.216, 6.614], [1.936, 1.716, 6.125], [4.125, 2.801, 10.289], [6.172, 4.461, 10.733], [5.612, 3.394, 6.718], [0.353, 2.418, 8.215], [10.269, 0.332, 6.721], [8.254, 7.881, 8.542], [9.358, 2.77, 10.425], [8.756, 3.938, 7.977], [3.432, 5.638, 8.425], [9.342, 2.672, 8.808], [2.169, 1.203, 10.82], [3.761, 4.749, 12.534], [6.501, 1.812, 10.306], [3.033, 5.838, 13.475], [1.616, 5.304, 14.04], [8.005, 1.503, 12.486], [1.444, 6.695, 10.253], [0.407, 1.832, 6.676], [3.043, 1.366, 8.394], [9.001, 9.326, 8.525], [4.945, 4.82, 6.295], [0.233, 7.231, 5.626], [1.586, 9.203, 11.445], [9.237, 6.753, 6.064], [3.482, 7.837, 10.012], [8.638, 3.799, 6.35], [2.546, 6.866, 9.05], [3.883, 5.871, 6.87], [1.753, 7.31, 6.152], [2.287, 7.789, 11.208], [5.908, 0.484, 11.083], [4.549, 0.166, 10.194], [9.83, 2.774, 5.849], [2.514, 5.866, 5.974], [5.71, 3.415, 8.322], [10.105, 2.884, 13.036], [9.915, 2.582, 14.628], [7.04, 8.724, 6.148], [0.152, 1.17, 15.05], [1.761, 9.547, 15.494], [8.46, 1.379, 8.33], [5.686, 3.163, 9.931], [10.33, 0.626, 11.702], [4.424, 7.41, 6.894], [7.405, 8.231, 11.407], [5.634, 8.903, 5.344], [0.989, 5.085, 15.512], [9.386, 1.952, 11.864], [9.16, 6.843, 7.687], [8.917, 5.226, 5.637], [3.48, 1.35, 9.924], [7.894, 7.425, 10.018], [3.354, 1.25, 6.826], [6.888, 8.104, 7.67], [6.129, 7.373, 11.894], [7.098, 3.296, 6.053], [4.581, 2.198, 6.314], [8.854, 0.055, 7.48], [8.351, 2.603, 15.087], [2.12, 5.012, 16.664], [1.863, 7.658, 7.771], [6.92, 9.721, 10.951], [2.727, 7.186, 12.603], [1.694, 0.542, 14.92], [8.114, 7.74, 5.402], [8.932, 1.176, 24.528], [7.006, 4.169, 15.63], [7.883, 2.807, 18.968], [6.123, 1.174, 24.578], [8.933, 4.678, 24.525], [7.881, 8.165, 21.024], [1.193, 2.925, 22.766], [3.688, 8.175, 24.529], [8.242, 4.699, 20.842], [10.226, 8.605, 20.109], [9.146, 6.705, 20.482], [10.227, 9.923, 24.154], [10.195, 0.803, 20.337], [3.845, 2.854, 20.372], [3.683, 1.181, 24.524], [7.846, 6.574, 18.991], [7.561, 1.176, 23.055], [3.382, 9.894, 19.198], [3.724, 6.424, 22.569], [-0.075, 6.277, 15.786], [8.939, 8.177, 24.528], [4.983, 4.748, 20.453], [5.066, 1.222, 20.644], [3.68, 4.679, 24.529], [6.122, 4.674, 24.579], [3.718, 2.932, 22.569], [6.465, 1.308, 19.146], [4.977, 6.425, 24.155], [1.61, 4.708, 18.858], [2.312, 4.676, 23.053], [9.226, 2.718, 20.446], [8.642, 9.898, 20.253], [3.821, 6.428, 20.509], [6.443, 2.926, 22.765], [10.23, 6.425, 24.15], [2.822, 3.101, 18.592], [5.492, 4.831, 16.952], [7.726, 1.169, 20.926], [6.291, 9.739, 19.429], [8.969, 2.924, 22.571], [9.126, 6.482, 17.391], [1.412, 10.024, 20.044], [7.56, 4.676, 23.054], [4.606, 9.617, 20.655], [8.972, 9.924, 22.571], [0.874, 4.676, 24.576], [4.847, 8.382, 16.978], [6.627, 9.397, 17.275], [0.873, 1.174, 24.582], [6.13, 8.177, 24.58], [6.447, 9.924, 22.762], [4.973, 2.926, 24.152], [8.169, 0.1, 18.299], [1.202, -0.278, 18.095], [6.448, 6.427, 22.768], [4.98, 9.924, 24.153], [1.196, 9.926, 22.766], [3.723, 9.922, 22.572], [5.316, 2.923, 18.784], [8.973, 6.427, 22.568], [5.601, 2.795, 15.148], [2.316, 8.177, 23.055], [2.309, 1.176, 23.055], [2.4, 1.204, 20.936], [2.35, 4.678, 20.796], [1.199, 6.427, 22.76], [2.529, 8.287, 20.967], [10.223, 2.924, 24.155], [0.117, 3.445, 19.281], [7.565, 8.176, 23.056], [0.88, 8.174, 24.578], [5.199, 7.741, 20.553], [2.82, 1.36, 15.797], [8.677, 8.187, 12.385], [6.73, 1.262, 14.147], [10.144, 9.334, 16.573], [3.062, 6.283, 18.665], [3.253, 9.974, 17.125], [9.234, 6.545, 13.814], [7.227, 5.259, 14.08], [3.862, 2.53, 12.934], [6.739, 4.658, 19.104], [4.269, 2.678, 16.914], [4.105, 6.224, 14.61], [5.264, 0.704, 17.398], [8.121, 9.068, 14.193], [4.072, 6.376, 16.743], [5.577, 6.508, 9.613], [8.2, 4.812, 17.062], [-0.021, 6.136, 18.881], [6.956, 10.202, 15.493], [5.79, 5.464, 12.575], [5.372, 0.778, 12.58], [0.188, 3.686, 15.507], [10.197, 1.524, 17.753], [8.192, 8.131, 16.795]]}, "run_times": ["melt and quench of 2 cells with the learned potential PET-MAD, 64 runs (168 atoms): 2,308 to 5,326 s each on 4 vCPUs (AMD EPYC, Intel Xeon).", "r²SCAN relaxation, 125 runs (168 atoms): 147 to 1,434 s each on 16 vCPUs (AMD EPYC, Intel Xeon).", "HSE06 single point, 4 runs (168 atoms): 546 to 1,213 s each on 16 vCPUs (AMD EPYC, Intel Xeon)."]}